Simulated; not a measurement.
{"series": "AlCl4* → AlCl3* + Cl*, on the clean faces of conductors", "what_changes": "the face", "about": "These values are gathered from the members' own records, and the series may have further members that aren't given here. A pair of members is compared in the methods that have both. The methods disagree on it if two put it in opposite orders, each by more than any stated margin, and it's otherwise too close to tell if one is within that margin. Signs are counted likewise. A percentage is null where the mean size is within the margin. Agreement between methods doesn't show that they're right.", "quantities": [{"quantity": "the reaction's energy, in eV", "methods_and_checks": ["Plane-wave PAW DFT. rev-vdW-DF2 made the structures and vibrations, from starts that learned potentials proposed, and r²SCAN+rVV10, optB88-vdW and RPBE are single points on those structures. optB88-vdW is close kin to rev-vdW-DF2, so their agreement shows little, and RPBE has no dispersion, so it binds large fragments too weakly. A star marks what is adsorbed. Each fragment is alone in its cell on a clean face, where a film that grows is crowded and rough. Energies are electronic, with no zero-point energy unless they say so. Against 9 binding energies of H, O and small molecules on Ru, Rh and Ir, derived from measurements, the mean absolute error was 0.33 eV (29% of the mean size) in rev-vdW-DF2, 0.49 (43%) in r²SCAN+rVV10, 0.33 (29%) in optB88-vdW and 0.29 (25%) in RPBE. In rev-vdW-DF2, all of them were too strong. RPBE's error is mostly that of NH₃ and two alkanes, which it binds too weakly or not at all. In rev-vdW-DF2, 7 differences between them of over 0.2 eV (0.61 on average) were 25% off, and 100% had the right sign. So rev-vdW-DF2 missed our pass mark (0.2 eV and 25%, with differences under 50% off and 85% right in sign). Trends between faces are barely tested. No measured case had a halogen, a precursor or a large ligand, or was on Mo or a compound. In all 26 whole reactions that were checked against tabulated enthalpies (of metal halides, carbonyls and RuO₄), all four methods put the way from the gaseous precursor to the film too far uphill, by a mean 1.6 to 1.9 eV a molecule (47% to 57% of the mean size). Their spread doesn't show this error, and how it's shared among the steps is unknown."], "members": [{"member": "Al₃Sc(111)", "rev-vdW-DF2": -0.63, "r²SCAN+rVV10": -0.65, "optB88-vdW": -0.56, "RPBE": -0.44}, {"member": "Al₃Ta(110)", "rev-vdW-DF2": -0.16, "r²SCAN+rVV10": -0.17, "optB88-vdW": -0.19, "RPBE": -0.34}, {"member": "Al₃Ti(110)", "rev-vdW-DF2": -0.32, "r²SCAN+rVV10": -0.36, "optB88-vdW": -0.34, "RPBE": -0.49}, {"member": "CoAl(110)", "note": "AlCl4* is 0.68 eV higher in rev-vdW-DF2 in the lowest pose found with no bond past the usual limit.", "rev-vdW-DF2": 0.06, "r²SCAN+rVV10": 0.12, "optB88-vdW": -0.01, "RPBE": -0.12}, {"member": "D0₂₃-ZrAl₃(110)", "rev-vdW-DF2": -0.42, "r²SCAN+rVV10": -0.46, "optB88-vdW": -0.43, "RPBE": -0.58}, {"member": "IrAl(110)", "rev-vdW-DF2": -0.56, "r²SCAN+rVV10": -0.54, "optB88-vdW": -0.49, "RPBE": -0.47}, {"member": "NiAl(100)", "rev-vdW-DF2": -0.4, "r²SCAN+rVV10": -0.44, "optB88-vdW": -0.42, "RPBE": -0.53}, {"member": "NiAl(110)", "rev-vdW-DF2": -0.41, "r²SCAN+rVV10": -0.56, "optB88-vdW": -0.3, "RPBE": -0.15}, {"member": "Ni₂Al₃(10-11)", "rev-vdW-DF2": -0.78, "r²SCAN+rVV10": -0.78, "optB88-vdW": -0.82, "RPBE": -0.94}, {"member": "RhAl(110)", "rev-vdW-DF2": -0.42, "r²SCAN+rVV10": -0.43, "optB88-vdW": -0.33, "RPBE": -0.29}, {"member": "RuAl(100)", "rev-vdW-DF2": 0.04, "r²SCAN+rVV10": 0.11, "optB88-vdW": 0.0, "RPBE": -0.18}, {"member": "RuAl(110)", "rev-vdW-DF2": -0.57, "r²SCAN+rVV10": -0.67, "optB88-vdW": -0.45, "RPBE": -0.41}, {"member": "γ-TiAl(110)", "rev-vdW-DF2": -0.26, "r²SCAN+rVV10": -0.25, "optB88-vdW": -0.27, "RPBE": -0.37}, {"member": "η₂-CuAl(001)", "rev-vdW-DF2": -0.3, "r²SCAN+rVV10": -0.34, "optB88-vdW": -0.33, "RPBE": -0.59}, {"member": "θ-CuAl₂(001)", "rev-vdW-DF2": -0.04, "r²SCAN+rVV10": 0.1, "optB88-vdW": -0.09, "RPBE": -0.23}, {"member": "θ-CuAl₂(101)", "rev-vdW-DF2": -0.55, "r²SCAN+rVV10": -0.77, "optB88-vdW": -0.5, "RPBE": -0.49}], "agreement": {"margin": 0.05, "all methods but RPBE": {"on_each_member's_sign": {"agree": 13, "disagree": 1, "too_close_to_tell": 2}, "on_each_pair's_order": {"agree": 95, "disagree": 3, "too_close_to_tell": 22}}, "all methods": {"on_each_member's_sign": {"agree": 13, "disagree": 3}, "on_each_pair's_order": {"agree": 69, "disagree": 26, "too_close_to_tell": 25}}, "r²SCAN+rVV10 against rev-vdW-DF2": {"on_each_member's_sign": {"agree": 14, "disagree": 0, "too_close_to_tell": 2}, "on_each_pair's_order": {"agree": 102, "disagree": 1, "too_close_to_tell": 17}, "mean_difference": -0.0231, "mean_absolute_difference_as_percent_of_the_mean_size": 16.4, "mean_absolute_difference_in_changes_between_members_as_percent_of_their_mean_size": 33.3}, "optB88-vdW against rev-vdW-DF2": {"on_each_member's_sign": {"agree": 13, "disagree": 0, "too_close_to_tell": 3}, "on_each_pair's_order": {"agree": 101, "disagree": 0, "too_close_to_tell": 19}, "mean_difference": 0.0119, "mean_absolute_difference_as_percent_of_the_mean_size": 14.0, "mean_absolute_difference_in_changes_between_members_as_percent_of_their_mean_size": 25.2}, "RPBE against rev-vdW-DF2": {"on_each_member's_sign": {"agree": 13, "disagree": 1, "too_close_to_tell": 2}, "on_each_pair's_order": {"agree": 72, "disagree": 21, "too_close_to_tell": 27}, "mean_difference": -0.0562, "mean_absolute_difference_as_percent_of_the_mean_size": 45.3, "mean_absolute_difference_in_changes_between_members_as_percent_of_their_mean_size": 69.6}}}, {"quantity": "the barrier, as the rise from the reactants to the highest of them, the top and the products, in eV", "methods_and_checks": ["Plane-wave PAW DFT. rev-vdW-DF2 made the structures and vibrations, from starts that learned potentials proposed, and r²SCAN+rVV10, optB88-vdW and RPBE are single points on those structures. optB88-vdW is close kin to rev-vdW-DF2, so their agreement shows little, and RPBE has no dispersion, so it binds large fragments too weakly. A star marks what is adsorbed. Each fragment is alone in its cell on a clean face, where a film that grows is crowded and rough. Energies are electronic, with no zero-point energy unless they say so. Against 15 barriers of small molecules on Ru, Rh, Ir and NiAl, derived from measurements (three are those of functionals that match molecular beams, one of them RPBE), the mean absolute error was 0.41 eV (46% of the mean size) in rev-vdW-DF2, 0.50 (55%) in r²SCAN+rVV10, 0.35 (39%) in optB88-vdW and 0.16 (18%) in RPBE. On average rev-vdW-DF2 put the 7 from the gas 0.56 eV (77%) too low, the 5 splittings on the surface 0.29 eV (31%) too low and the 3 recombinations 0.28 eV (22%) too high. In rev-vdW-DF2, 29 differences between them of over 0.2 eV (0.87 on average) were 58% off, and 86% had the right sign. So rev-vdW-DF2 missed our pass mark (0.2 eV and 25%, with differences under 50% off and 85% right in sign). RPBE met it. Trends between faces are barely tested. No measured case had a halogen, a precursor or a large ligand, or was on Mo or a silicide. In all 26 whole reactions that were checked against tabulated enthalpies (of metal halides, carbonyls and RuO₄), all four methods put the way from the gaseous precursor to the film too far uphill, by a mean 1.6 to 1.9 eV a molecule (47% to 57% of the mean size). Their spread doesn't show this error, and how it's shared among the steps is unknown."]}]}